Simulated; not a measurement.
{"formula": "Nb6RhPd", "space_group": "I4/mmm", "property": "plasma frequency and Fermi velocity", "method": {"name": "r²SCAN", "program": "The DFT code and BoltzTraP2 26.3.1", "known_error": "In our tests on 28 metals, its plasma frequencies missed the measured ones by 13% in the median and were mostly too high, most of all in the magnets Fe and FeSn, at 1.7 and 2.6 times the measured."}, "notes": ["BoltzTraP2 interpolated the bands from 338 irreducible k-points. The sums over the Fermi surface are at 300 K, without spin–orbit coupling. The plasma frequency is Drude's, unscreened. All electrons are taken to have one mean free path λ, which isn't calculated. Correlations that make electrons heavier are left out."], "structure": {"cell": {"a": 4.644, "c": 12.693}, "sites": [["Nb", "4e", 0, 0, 0.25], ["Nb", "8g", 0, 0.5, 0.1259], ["Rh", "2a", 0, 0, 0], ["Pd", "2b", 0, 0, 0.5]], "relaxed_in": "r²SCAN", "starting_structure": "a calculated one from the Alexandria database"}, "values": {"plasma_frequency_eV": 4.33, "rms_fermi_velocity_1e5_m_per_s": 3.41, "resistivity_times_mean_free_path_1e-16_ohm_m2": 10.0, "lowest_plasma_frequency_eV": 3.69, "highest_plasma_frequency_eV": 4.62, "resistivity_times_mean_free_path_along_best_axis_1e-16_ohm_m2": 9.01, "resistivity_times_mean_free_path_along_worst_axis_1e-16_ohm_m2": 12.8}, "ground_state": {"method": "r²SCAN", "program": "dft", "energy_above_hull_meV_per_atom": 83, "magnetic_order": "none"}, "notes_on_the_results": {"notes": ["The plasma frequency is 4.62 eV in the ab plane and 3.69 along c, with a root mean square of 4.33. On their own k-mesh, these sums have 1.05 states per eV and atom at the Fermi level.", "The resistivity times λ is 9.01 × 10⁻¹⁶ Ω m² in the ab plane and 12.8 along c, with a harmonic mean of 10.0.", "The remaining notes are on the crystal's structure and ground state.", "Another structure of this formula, one from the Materials Project in space group Pm-3, lies 69 meV per atom below the crystal."]}, "run_times": {"this_property": ["r²SCAN single point with band energies, 2 runs (8 atoms, 400 k-points): 17 s (bands at 65 k-points) and 22 s (bands at 153 k-points) on 4 vCPUs (Intel Xeon).", "r²SCAN single point with band energies, 3 runs (8 atoms, 400 k-points): from 13 s (bands at 338 k-points) to 24 s (bands at 320 k-points) on 16 vCPUs (Intel Xeon), summing to 55 s.", "BoltzTraP2, band interpolation and Boltzmann transport, 3 runs (8 atoms, 8 bands): from 4 s (65 irreducible k-points) to 7 s (338 irreducible k-points) on 4 vCPUs (AMD EPYC), summing to 17 s.", "Together these used 18 vCPU-minutes."]}}